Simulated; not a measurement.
{"formula": "Co2NiCu", "space_group": "P4mm", "property": "orbital make-up of the electronic states", "method": {"name": "r²SCAN, with Löwdin's projections of the states", "program": "our DFT code", "known_error": "In our tests on 61 crystals, our DFT code and VASP agreed within 0.05 eV on a centre and 1 point on a share nine times in ten, but another choice of orbitals often changes a share by 10 to 60% of itself, and typically moves a centre by 0.1 eV, or by 0.3 for an early metal's d and 0.7 for a metal's p."}, "notes": ["Our DFT code projects the states on free atoms' orbitals, made orthogonal by Löwdin's method, and our own script averages over energy, so counts and shares are approximate.", "A shell's centre is the mean energy of the middle 80% of its filled states, over all its element's atoms, and its marks are the means around their 10% and 90% points. Its count includes its share of the bonds, so a formally empty shell has one too.", "Energies are from the Fermi level, and states are counted down to −12 eV. A shell may have gaps between its marks, so its centre is a mean and needn't be a level. Weight in a distant band can pull a mark far out, and the centre too.", "Densities of states are of both spins, and are converged to about 5%, except beside narrow peaks and in dips. Those at the Fermi level are averaged over about 0.1 eV, so beside a steep edge they take in its tail.", "The rest of the states lies in shells that aren't named, such as most elements' outer s, or in no orbital, as between the atoms. Most metals' empty p shells aren't projected on, so their neighbours' counts and shares take in part of that weight.", "The remaining notes are on the crystal's structure and ground state.", "r²SCAN puts the magnetic metals Cr, Fe and Co too low in energy beside many of their compounds, so one that has been made can seem unstable, most of all where that element is among its competing phases.", "r²SCAN can give a metal moments that are too large, or that the real one lacks, and can choose the wrong order."], "values": {"filled_shells": {"Co 3d": {"electrons_per_atom": 7.7, "centre_eV": -2.89, "lower_mark_eV": -5.0, "upper_mark_eV": -0.9}, "Ni 3d": {"electrons_per_atom": 8.9, "centre_eV": -2.08, "lower_mark_eV": -4.2, "upper_mark_eV": -0.7}, "Cu 3d": {"electrons_per_atom": 9.7, "centre_eV": -3.1, "lower_mark_eV": -4.6, "upper_mark_eV": -1.5}}, "states_at_the_fermi_level_per_eV_per_atom": 0.54, "mean_states_per_eV_per_atom_in_ranges_from_the_fermi_level": {"−1.5 to 0 eV": 1.4, "−0.3 to 0 eV": 0.6, "0 to 0.3 eV": 0.62, "0 to 1.5 eV": 0.81}, "shares_at_the_fermi_level_percent": {"Co 3d": 51, "Ni 3d": 24, "Cu 3d": 6, "the rest": 18}, "states_at_the_fermi_level_per_eV_per_atom_of_its_element": {"Co 3d": 0.56, "Ni 3d": 0.52, "Cu 3d": 0.14}}, "structure": {"cell": {"a": 2.493, "c": 7.023}, "sites": [["Co", "1a", 0, 0, 0], ["Co", "1b", 0.5, 0.5, 0.2439], ["Ni", "1a", 0, 0, 0.4852], ["Cu", "1b", 0.5, 0.5, 0.7391]], "relaxed_in": "r²SCAN", "starting_structure": "a calculated one from the Alexandria database"}, "ground_state": {"method": "r²SCAN", "program": "our DFT code", "energy_above_hull_meV_per_atom": 69, "magnetic_order": "ferromagnetic"}, "notes_on_the_results": {"notes": ["Within 1.5 eV of the Fermi level the density of states, per eV and atom and averaged over about 0.1 eV, is highest (2.87) at −1.30 eV. Within 1.5 eV of the Fermi level it is lowest (0.46) at the upper end of that range."]}, "run_times": {"this_property": ["Our DFT code, r²SCAN single point with density of states (4 atoms, 980 k-points, 6,760-point k-mesh for the density of states, spin-polarised): 55 s on 4 vCPUs (AMD EPYC)."]}}